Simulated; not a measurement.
{"formula": "RbKTcBr6", "space_group": "P-31c", "property": "refractive index and optical absorption", "method": {"name": "r²SCAN+rVV10 by independent particles, moved to HSE06's gap, without excitons, local fields, phonons or spin–orbit coupling", "program": "dft", "known_error": "We have no test on magnets, and in our tests on 54 other crystals with direct gaps over 1.2 eV, it missed the refractive index measured below the gap by 3% on average."}, "notes": ["In a magnet one shift for all transitions is crude, and those within an ion's own shell, which colour many such crystals, are missing.", "The onsets share the error of HSE06's gap. In our one test on a magnet of a 4d or 5d metal HSE06's gap was about 2 eV wider than the measured one, and in 44 magnetic insulators of 3d metals it missed by 0.7 eV on average.", "The remaining notes are on the crystal's structure and ground state.", "Without a U, the gap in r²SCAN+rVV10 of a compound with moments on an open d shell can be several times too narrow.", "r²SCAN+rVV10 can choose the wrong magnetic order, or give one to a crystal that really has none."], "caution": "Some of these results are doubtful; see the notes after them.", "values": {"refractive_index_at_long_wavelengths": 1.91, "electronic_permittivity": 3.64, "refractive_index_at_589_nm": 2.03, "refractive_index_at_589_nm_by_polarisation": {"across c": 2.02, "along c": 2.07}, "birefringence_at_long_wavelengths": 0.021, "birefringence_at_589_nm": 0.051, "abbe_number": 7.1, "onset_of_direct_absorption_at_1_per_μm_eV": 2.87, "onset_above_band_gap_eV": 0.01, "onset_of_direct_absorption_at_10_per_μm_eV": 2.93, "direct_absorption_at_589_nm_per_μm": 0, "efficiency_of_an_ideal_solar_cell_0.5_μm_thick_by_direct_absorption_percent": 6.2}, "structure": {"cell": {"a": 7.872, "c": 12.147}, "sites": [["Rb", "2b", 0, 0, 0], ["K", "2c", "1/3", "2/3", 0.25], ["Tc", "2d", "2/3", "1/3", 0.25], ["Br", "12i", 0.0702, 0.4087, 0.6293]], "relaxed_in": "r²SCAN+rVV10", "starting_structure": "a calculated one from the Alexandria database"}, "ground_state": {"method": "r²SCAN+rVV10", "program": "dft", "energy_above_hull_meV_per_atom": 99, "magnetic_order": "antiferromagnetic"}, "notes_on_the_results": {"notes": ["Every transition is moved up by 0.84 eV, which makes the least direct gap 2.86 eV, as in HSE06. That is also its band gap.", "The transition across r²SCAN+rVV10's least direct gap is weak: its Kane energy 2|p|²/m is 0.06 eV, as a mean over polarisations (0.01 across c and 0.15 along c). The first transition at that point whose mean Kane energy is 1 eV or more lies 0.82 eV higher. But absorption is strong just above that gap, so the transition across the least direct gap doesn't describe the edge.", "The polarisations' onsets lie close together: their spread, from where one reaches 1 per μm to where all do, is 0.02 eV.", "Up to 10 eV, the mean ε₂, smoothed by 0.1 eV, has 6 peaks, of which the lowest in energy and the most prominent are 1.6 at 3.0 eV, 4.3 at 3.7 eV, 4.9 at 5.9 eV and 4.5 at 6.6 eV.", "Sunlight (AM1.5G) offers 2.7 mA/cm² above the band gap of 2.86 eV, of which a film 500 nm thick on a mirror, with no reflection at its front, absorbs 2.6. With only the radiative loss of a perfect absorber with that gap, a film's efficiency would be 6.2%.", "The order of its spins splits polarisations that the given structure makes alike, so the spread of the onsets is unsure, and the birefringence may owe something to that order.", "The remaining notes are on the crystal's structure and ground state.", "The spins lie 7.6 Å or more apart and hardly couple, so they would be paramagnetic at all but the lowest temperatures."]}, "run_times": {"this_property": ["HSE06 single point with band energies (36 atoms, 4 k-points, bands at 7 k-points, spin-polarised): 3.7 min on 32 vCPUs (Intel Xeon).", "r²SCAN+rVV10 single point with independent-particle optics (36 atoms, 54 k-points, 390 bands, k·p interpolation between the k-points, spin-polarised): 8.1 min on 16 vCPUs (Intel Xeon).", "r²SCAN+rVV10 single point with independent-particle optics (36 atoms, 54 k-points, 1 k-point for the optics, 93 empty bands, spin-polarised): 94 s on 16 vCPUs (Intel Xeon).", "Together these used 4.6 vCPU-hours."]}}